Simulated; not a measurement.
{"formula": "KEuGeS4", "space_group": "P2_1", "property": "the optical frequencies, with the atoms that move in each", "method": {"name": "lattice dynamics at Γ, starting from the crystal as relaxed in vdW-DF2", "program": "VASP 6.6.1", "run_in": "vdW-DF2", "as_run": ["VASP calculated the vibrations at Γ from displacements in vdW-DF2, for the relaxed crystal, in its magnetic order."], "in_general": "The harmonic frequencies at the zone centre of the primitive cell are calculated in the ground state's own method and magnetic order, for a metal or an insulator. They leave out the longitudinal shift, anharmonicity and the rest of the zone, so they can't show that a crystal is stable. Against 15 or more crystals' measurements, r²SCAN's and HSE06's highest frequency was typically 2 or 3% off, more if soft. Our DFT code gives the force constants, or VASP the forces on displaced atoms, from which our own scripts take them. The scripts impose the crystal's symmetry and the acoustic sum rule, and find the modes.", "caveats": ["The ground state's runs didn't search the filling of the open d or f shell, so a state of lower energy, perhaps with a gap, may have been missed."]}, "notes": ["VASP calculated the vibrations at Γ from displacements in vdW-DF2, for the relaxed crystal, in its magnetic order."], "structure": {"cell": {"a": 6.885, "b": 6.917, "c": 8.688, "beta": 107.53}, "sites": [["K", "2a", 0.2305, 0, 0.4351], ["Eu", "2a", 0.2671, 0.9752, 0.9423], ["Ge", "2a", 0.28, 0.5219, 0.1871], ["S", "2a", 0.0736, 0.5812, 0.9311], ["S", "2a", 0.0793, 0.5297, 0.3494], ["S", "2a", 0.4762, 0.2569, 0.7667], ["S", "2a", 0.475, 0.2505, 0.2142]], "relaxed_in": "vdW-DF2", "starting_structure": "a measured one from the Crystallography Open Database"}, "values": {"lowest_optical_vibration_at_Γ_in_cm⁻¹": 60, "highest_vibration_at_Γ_without_the_longitudinal_shift_in_cm⁻¹": 355}, "notes_on_the_results": {"notes": ["Optical vibrations at Γ in cm⁻¹, each with the element that has the largest share of its kinetic energy: 60 (55% K), 64 (51% K), 65 (42% Eu), 68 (63% Eu), 68 (64% Eu), 72 (35% K), 73 (65% K), 83 (47% S), 92 (43% K), 94 (39% K), 101 (43% S), 103 (45% S), 105 (64% S), 112 (48% S), 118 (31% Eu), 118 (53% K), 121 (80% S), 123 (49% K), 128 (58% S), 142 (81% S), 156 (91% S), 162 (83% S), 167 (91% S), 175 (88% S), 180 (91% S), 197 (82% S), 198 (91% S), 204 (82% S), 204 (86% S), 212 (90% S), 221 (94% S), 321 (92% S), 323 (84% S), 327 (84% S), 327 (75% S), 336 (69% S), 337 (68% S), 354 (70% S), 355 (69% S).", "Each element's frequency in cm⁻¹, if one of its atoms moved in every primitive cell, all in step, with the other atoms held, as a root mean square over sites and directions: K 92, Eu 92, Ge 213 and S 216. The root mean square of all the frequencies at Γ, with the three acoustic ones as zero, is 188 cm⁻¹."]}, "run_times": {"this_calculation": ["VASP, vdW-DF2 forces in one displaced cell for Γ phonons, 42 runs (14 atoms, 252 k-points, spin-polarised): 32 min to 1.9 h each on 16 vCPUs, summing to 44 h."]}}